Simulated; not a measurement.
{"formula": "Ba2ZnBi3", "space_group": "Pmm2", "property": "orbital make-up of the electronic states", "method": {"name": "r²SCAN+rVV10, with Löwdin's projections of the states", "program": "our DFT code", "known_error": "In our tests on 61 crystals, our DFT code and VASP agreed within 0.05 eV on a centre and 1 point on a share nine times in ten, but another choice of orbitals often changes a share by 10 to 60% of itself, and typically moves a centre by 0.1 eV, or by 0.3 for an early metal's d and 0.7 for a metal's p."}, "notes": ["Our DFT code projects the states on free atoms' orbitals, made orthogonal by Löwdin's method, and our own script averages over energy, so counts and shares are approximate.", "A shell's centre is the mean energy of the middle 80% of its filled states, over all its element's atoms, and its marks are the means around their 10% and 90% points. Its count includes its share of the bonds, so a formally empty shell has one too.", "In our tests against measurement (in arXiv:1505.05245 and arXiv:2007.11150), r²SCAN put the d states of Zn and Cd 1.6 to 3.2 eV too high.", "Energies are from the Fermi level, and states are counted down to −17 eV. A shell may have gaps between its marks, so its centre is a mean and needn't be a level. Weight in a distant band can pull a mark far out, and the centre too.", "Densities of states are of both spins, and are converged to about 5%, except beside narrow peaks and in dips. Those at the Fermi level are averaged over about 0.1 eV, so beside a steep edge they take in its tail.", "The rest of the states lies in shells that aren't named, such as most elements' outer s, or in no orbital, as between the atoms. Most metals' empty p shells aren't projected on, so their neighbours' counts and shares take in part of that weight.", "The empty d shell of Ba is projected on for the shares, and not for the counts.", "The d shell of Ba is wide enough to take in part of the neighbours' states, so its weight at the Fermi level can be too high.", "These states are calculated without spin–orbit coupling, which would split Ba 5p and Bi 6p."], "values": {"filled_shells": {"Ba 5p": {"electrons_per_atom": 6.0, "centre_eV": -14.18, "lower_mark_eV": -14.3, "upper_mark_eV": -13.9}, "Zn 3d": {"electrons_per_atom": 10.0, "centre_eV": -7.6, "lower_mark_eV": -7.7, "upper_mark_eV": -7.5}, "Bi 6s": {"electrons_per_atom": 1.9, "centre_eV": -10.82, "lower_mark_eV": -11.9, "upper_mark_eV": -7.4}, "Bi 6p": {"electrons_per_atom": 4.1, "centre_eV": -2.25, "lower_mark_eV": -5.1, "upper_mark_eV": -0.7}}, "states_at_the_fermi_level_per_eV_per_atom": 0.54, "mean_states_per_eV_per_atom_in_ranges_from_the_fermi_level": {"−1.5 to 0 eV": 0.53, "−0.3 to 0 eV": 0.52, "0 to 0.3 eV": 0.52, "0 to 1.5 eV": 0.47}, "shares_at_the_fermi_level_percent": {"Bi 6p": 52, "Ba 5d": 29, "Bi 6s": 5, "the rest": 14}, "states_at_the_fermi_level_per_eV_per_atom_of_its_element": {"Ba 5d": 0.47, "Zn 3d": 0.007, "Bi 6s": 0.051, "Bi 6p": 0.56}}, "structure": {"cell": {"a": 4.667, "b": 4.971, "c": 9.513}, "sites": [["Ba", "1a", 0, 0, 0], ["Ba", "1c", 0.5, 0, 0.4948], ["Zn", "1b", 0, 0.5, 0.6649], ["Bi", "1b", 0, 0.5, 0.3785], ["Bi", "1d", 0.5, 0.5, 0.1446], ["Bi", "1d", 0.5, 0.5, 0.8083]], "relaxed_in": "r²SCAN+rVV10", "starting_structure": "a calculated one from the Alexandria database"}, "ground_state": {"method": "r²SCAN+rVV10", "program": "our DFT code", "energy_above_hull_meV_per_atom": 109, "magnetic_order": "none"}, "notes_on_the_results": {"notes": ["Within 1.5 eV of the Fermi level the density of states, per eV and atom and averaged over about 0.1 eV, is highest (1.10) at −1.35 eV. It stays above half of that from −2.38 to −1.12 eV, which reaches beyond those 1.5 eV. Within 1.5 eV of the Fermi level it is lowest (0.22) at +0.55 eV.", "The remaining notes are on the crystal's structure and ground state.", "Spin–orbit coupling takes the ground state's density of states at the Fermi level from 0.54 to 0.68 per eV per atom."]}, "run_times": {"this_property": ["Our DFT code, r²SCAN+rVV10 single point with density of states, 2 runs (6 atoms, 224 k-points, 1,274-point k-mesh for the density of states): 44 to 56 s each on 16 vCPUs (Intel Xeon).", "Of these, the runs added for the analysis of the shells (methods run: r²SCAN+rVV10) used 15 vCPU-minutes.", "Of these, the runs added for the analysis of the Fermi level (methods run: r²SCAN+rVV10) used 12 vCPU-minutes.", "A calculation may also rest on runs that weren't added for it."]}}